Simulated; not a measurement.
{"formula": "LaH(CN2)", "space_group": "P2_1/m", "property": "refractive index and optical absorption", "method": {"name": "r²SCAN by independent particles, moved to HSE06's gap, without excitons, local fields, phonons or spin–orbit coupling", "program": "dft", "known_error": "In our tests on 54 crystals with direct gaps over 1.2 eV, it missed the refractive index measured below the gap by 3% on average, while Abbe numbers were about a quarter too high, and absorption near the edge was often only half the measured."}, "notes": ["Local fields, which are strong in a molecule or a molecular ion, would lower the index most along its bonds, and can halve the birefringence. r²SCAN misplaces the f levels of La, so the transitions from or to them are unreliable.", "Coordinates of k are in the reciprocal axes of the conventional cell.", "The remaining notes are on the crystal's structure and ground state.", "The gap in r²SCAN is typically 20 to 30% too narrow, by our tests."], "values": {"refractive_index_at_long_wavelengths": 2.15, "electronic_permittivity": 4.64, "refractive_index_at_589_nm": 2.23, "refractive_index_at_589_nm_by_polarisation": {"at 46° from c": 1.94, "along b": 2.06, "at 32° from a": 2.62}, "birefringence_at_long_wavelengths": 0.612, "birefringence_at_589_nm": 0.68, "abbe_number": 22, "onset_of_direct_absorption_at_1_per_μm_eV": 4.35, "onset_above_band_gap_eV": 0.22, "onset_of_direct_absorption_at_10_per_μm_eV": 4.56, "direct_absorption_at_589_nm_per_μm": 0, "efficiency_of_an_ideal_solar_cell_0.5_μm_thick_by_direct_absorption_percent": 0.0}, "structure": {"cell": {"a": 5.429, "b": 3.861, "c": 6.459, "beta": 104.34}, "sites": [["La", "2e", 0.1809, 0.25, 0.3007], ["C", "2e", 0.3356, 0.25, 0.8054], ["N", "2e", 0.1614, 0.25, 0.8951], ["N", "2e", 0.5034, 0.25, 0.7077], ["H", "2e", 0.8692, 0.25, 0.4935]], "relaxed_in": "r²SCAN", "starting_structure": "a guess, made by putting other elements into another crystal's structure, and relaxing or resizing it with learned potentials"}, "ground_state": {"method": "r²SCAN", "program": "dft", "energy_above_hull_meV_per_atom": 0, "magnetic_order": "none"}, "notes_on_the_results": {"notes": ["Every transition is moved up by 0.72 eV, which makes the least direct gap 4.24 eV, as in HSE06. The band gap in HSE06 is 4.13 eV, and without phonons nothing is absorbed between the two.", "The transition across r²SCAN's least direct gap, at a point near k = (0.44, 0, −0.52), is weak: its Kane energy 2|p|²/m is 0.11 eV, as a mean over polarisations. The first transition at that point whose mean Kane energy is 1 eV or more lies 0.38 eV higher.", "Some polarisation reaches 1 per μm at 4.29 eV, and at 4.48 eV all of them do, a spread of 0.20 eV. The first polarisation lies at 30° from c and the last at 40° from a, 86° apart.", "Up to 11 eV, the mean ε₂, smoothed by 0.1 eV, has peaks of 7.1 at 5.4 eV, 6.1 at 6.2 eV and 6.1 at 7.3 eV.", "The onsets share the error of HSE06's gap. In our tests on crystals other than halides to which it gave 4 to 6 eV, HSE06 missed 14 measured band gaps by 0.4 eV on average, nearly always too narrow, and 28 edges of absorption by as much, either way."]}, "run_times": {"this_property": ["HSE06 single point with band energies (10 atoms, 50 k-points, bands at 10 k-points): 10 s on 16 vCPUs (AMD EPYC).", "r²SCAN single point with independent-particle optics (10 atoms, 120 k-points, 80 bands, k·p interpolation between the k-points): 47 s on 4 vCPUs (AMD EPYC).", "r²SCAN single point with independent-particle optics (10 atoms, 120 k-points, 1 k-point for the optics, 42 empty bands): 13 s on 4 vCPUs (AMD EPYC).", "Together these used 6.7 vCPU-minutes."]}}